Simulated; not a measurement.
{"formula": "Cs2Ni(SO4)2·6H2O", "space_group": "P2_1/c", "property": "band gap and magnetic moments under pressure", "method": {"name": "r²SCAN+U (U = 2.4 eV on Ni), from cells of slightly less and more volume with the shape and atoms relaxed, at 0 K", "program": "dft", "known_error": "In our tests of r²SCAN on nine mostly stiff crystals without moments, the gap's dE/d ln V was on average 1.0 eV from the measured one and its dE/dP 7 meV per GPa, though a soft crystal's error per GPa can be many times that, and those tests say nothing of a magnet's slopes."}, "notes": ["The remaining notes are on the crystal's structure and ground state.", "In our tests on oxides of divalent Mn or Ni, the gap in r²SCAN with a U was mostly too narrow, by up to 1.8 eV.", "r²SCAN+U can choose the wrong magnetic order, or give one to a crystal that really has none."], "caution": "Some of these results are doubtful; see the notes after them.", "values": {"gap_slope_with_pressure_meV_per_GPa": null, "gap_slope_with_log_volume_eV": null, "least_direct_gap_slope_with_log_volume_eV": -5.07, "log_moment_slope_with_log_volume": -0.03, "hydrostatic_bulk_modulus_GPa": 28.0}, "structure": {"cell": {"a": 6.362, "b": 12.744, "c": 9.227, "beta": 106.93}, "sites": [["Cs", "4e", 0.3543, 0.1452, 0.6302], ["Ni", "2a", 0, 0, 0], ["H", "4e", 0.0152, 0.6809, 0.6493], ["H", "4e", 0.0737, 0.5942, 0.7745], ["H", "4e", 0.0844, 0.1283, 0.2344], ["H", "4e", 0.3079, 0.6383, 0.5234], ["H", "4e", 0.3145, 0.0977, 0.2076], ["H", "4e", 0.3331, 0.558, 0.404], ["S", "4e", 0.259, 0.6457, 0.1039], ["O", "4e", 0.0119, 0.1071, 0.8312], ["O", "4e", 0.0588, 0.6825, 0.1415], ["O", "4e", 0.1579, 0.1113, 0.1577], ["O", "4e", 0.1978, 0.5784, 0.9677], ["O", "4e", 0.2943, 0.563, 0.499], ["O", "4e", 0.3865, 0.7375, 0.0789], ["O", "4e", 0.3986, 0.5836, 0.2332]], "relaxed_in": "r²SCAN+U (U = 2.4 eV on Ni)", "starting_structure": "a calculated one from the Materials Project"}, "ground_state": {"method": "r²SCAN+U", "program": "dft", "energy_above_hull_meV_per_atom": 0, "band_gap_eV": 4.98, "magnetic_order": "ferromagnetic", "kind_of_order_is_decided_in_this_method": false}, "notes_on_the_results": {"notes": ["With 2% less and more volume (steps of 0.02 in ln V), and the shape and atoms relaxed, in the same magnetic order, the pressure changes by +0.59 and −0.53 GPa, which is a bulk modulus of 28.0 GPa. Each 1% of volume changes a by 0.32%, b by 0.33% and c by 0.29%, and the angles too.", "The r²SCAN+U gap changes by +46 meV when squeezed and by −60 meV when stretched. Those make no single slope. The squeezed side alone gives a dE/d ln V of −2.30 eV and the stretched side −3.00, and neither counts as a result.", "The least direct gap changes by +99 meV when squeezed and by −104 meV when stretched, so its dE/d ln V is −5.07 eV and its dE/dP is 181.1 meV per GPa.", "The integral of the spin density's size, which is 0.07 μB per atom, changes by +0.05% when squeezed and by −0.05% when stretched, so d ln m/d ln V is −0.03. The net moment doesn't change.", "The remaining notes are on the crystal's structure and ground state.", "The magnetic order is undecided, since the lowest states are too close to rank with confidence."]}, "run_times": {"this_property": ["r²SCAN+U relaxation in a fixed cell, 9 runs (62 atoms, 63 k-points, spin-polarised): from 59 s to 3.5 min (both of those: 3 steps) on 16 vCPUs, summing to 19 min.", "r²SCAN+U single point with band energies, 3 runs (62 atoms, 63 k-points, bands at 35 k-points, spin-polarised): 56 s to 1.8 min each on 16 vCPUs, summing to 4.0 min.", "Together these used 6.2 vCPU-hours."]}}